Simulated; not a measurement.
{"formula": "ScPtGaAl", "space_group": "Cmc2_1", "property": "plasma frequency and Fermi velocity", "method": {"name": "r²SCAN", "program": "The DFT code and BoltzTraP2 26.3.1", "known_error": "In our tests on 28 metals, its plasma frequencies missed the measured ones by 13% in the median and were mostly too high, most of all in the magnets Fe and FeSn, at 1.7 and 2.6 times the measured."}, "notes": ["BoltzTraP2 interpolated the bands from 684 irreducible k-points. The sums over the Fermi surface are at 300 K, without spin–orbit coupling. The plasma frequency is Drude's, unscreened. All electrons are taken to have one mean free path λ, which isn't calculated. Correlations that make electrons heavier are left out."], "structure": {"cell": {"a": 4.185, "b": 9.751, "c": 6.679}, "sites": [["Sc", "4a", 0, 0.0773, 0], ["Pt", "4a", 0, 0.207, 0.5007], ["Ga", "4a", 0, 0.3732, 0.7956], ["Al", "4a", 0, 0.3598, 0.1952]], "relaxed_in": "r²SCAN", "starting_structure": "a calculated one from the Open Quantum Materials Database"}, "values": {"plasma_frequency_eV": 4.02, "rms_fermi_velocity_1e5_m_per_s": 5.59, "resistivity_times_mean_free_path_1e-16_ohm_m2": 18.0, "lowest_plasma_frequency_eV": 3.12, "highest_plasma_frequency_eV": 4.94, "resistivity_times_mean_free_path_along_best_axis_1e-16_ohm_m2": 12.1, "resistivity_times_mean_free_path_along_worst_axis_1e-16_ohm_m2": 28.0}, "ground_state": {"method": "r²SCAN", "program": "dft", "energy_above_hull_meV_per_atom": 26, "magnetic_order": "none"}, "notes_on_the_results": {"notes": ["The plasma frequency is 4.94 eV along a, 3.79 along b and 3.12 along c, with a root mean square of 4.02. On their own k-mesh, these sums have 0.34 states per eV and atom at the Fermi level.", "The resistivity times λ is 12.1 × 10⁻¹⁶ Ω m² along a, 20.8 along b and 28.0 along c, with a harmonic mean of 18.0."]}, "run_times": {"this_property": ["r²SCAN single point with band energies (8 atoms, 320 k-points, bands at 108 k-points): 20 s on 4 vCPUs (AMD EPYC).", "r²SCAN single point with band energies, 4 runs (8 atoms, 320 k-points): from 14 s (bands at 264 k-points) to 17 s (bands at 320 k-points) on 16 vCPUs (AMD EPYC), summing to 63 s.", "BoltzTraP2, band interpolation and Boltzmann transport, 3 runs (8 atoms): from 5 s (4 bands, 108 irreducible k-points) to 8 s (4 bands, 684 irreducible k-points) on 4 vCPUs (AMD EPYC), summing to 21 s.", "Together these used 20 vCPU-minutes."]}}